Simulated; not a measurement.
{"formula": "SrPtBi", "space_group": "Pnma", "property": "plasma frequency and Fermi velocity", "method": {"name": "r²SCAN+rVV10", "program": "The DFT code and BoltzTraP2 26.3.1", "known_error": "In our tests on 28 metals, its plasma frequencies missed the measured ones by 13% in the median and were mostly too high, most of all in the magnets Fe and FeSn, at 1.7 and 2.6 times the measured."}, "notes": ["BoltzTraP2 interpolated the bands from 780 irreducible k-points. The sums over the Fermi surface are at 300 K, without spin–orbit coupling. The plasma frequency is Drude's, unscreened. All electrons are taken to have one mean free path λ, which isn't calculated. Correlations that make electrons heavier are left out."], "caution": "The crystal's structure or ground state is in some doubt; see the notes after the results.", "structure": {"cell": {"a": 7.791, "b": 4.792, "c": 8.231}, "sites": [["Sr", "4c", 0.0112, 0.25, 0.1943], ["Pt", "4c", 0.3021, 0.25, 0.9124], ["Bi", "4c", 0.1796, 0.25, 0.5884]], "relaxed_in": "r²SCAN+rVV10", "starting_structure": "a calculated one from the Alexandria database"}, "values": {"plasma_frequency_eV": 3.09, "rms_fermi_velocity_1e5_m_per_s": 4.36, "resistivity_times_mean_free_path_1e-16_ohm_m2": 23.9, "lowest_plasma_frequency_eV": 2.51, "highest_plasma_frequency_eV": 3.93, "resistivity_times_mean_free_path_along_best_axis_1e-16_ohm_m2": 14.9, "resistivity_times_mean_free_path_along_worst_axis_1e-16_ohm_m2": 36.9}, "ground_state": {"method": "r²SCAN+rVV10", "program": "dft", "energy_above_hull_meV_per_atom": 0, "magnetic_order": "none"}, "notes_on_the_results": {"notes": ["The plasma frequency is 3.93 eV along b, 2.64 along a and 2.51 along c, with a root mean square of 3.09. On their own k-mesh, these sums have 0.49 states per eV and atom at the Fermi level.", "The resistivity times λ is 14.9 × 10⁻¹⁶ Ω m² along b, 31.6 along a and 36.9 along c, with a harmonic mean of 23.9.", "The remaining notes are on the crystal's structure and ground state.", "Only estimates put some other structures of this formula higher, so one may still be lower. They rest partly on a stored DFT result in the DFT code's r²SCAN, shifted by a fit to the scale of the DFT code's r²SCAN+rVV10, and partly on a structure that a learned potential relaxed, and DFT didn't."]}, "run_times": {"this_property": ["r²SCAN+rVV10 single point with band energies, 7 runs (12 atoms, 160 k-points): from 13 s (bands at 52 k-points) to 51 s (bands at 780 k-points) on 16 vCPUs (AMD EPYC), summing to 3.3 min.", "BoltzTraP2, band interpolation and Boltzmann transport, 4 runs (12 atoms, 6 bands): from 2 s (128 irreducible k-points) to 5 s (780 irreducible k-points) on 4 vCPUs (AMD EPYC), summing to 13 s.", "Together these used 54 vCPU-minutes."]}}